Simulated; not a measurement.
{"formula": "Hf3RuAl3Si2", "space_group": "P-62m", "property": "plasma frequency and Fermi velocity", "method": {"name": "r²SCAN", "program": "The DFT code and BoltzTraP2 26.3.1", "known_error": "In our tests on 28 metals, its plasma frequencies missed the measured ones by 13% in the median and were mostly too high, most of all in the magnets Fe and FeSn, at 1.7 and 2.6 times the measured."}, "notes": ["BoltzTraP2 interpolated the bands from 126 irreducible k-points. The sums over the Fermi surface are at 300 K, without spin–orbit coupling. The plasma frequency is Drude's, unscreened. All electrons are taken to have one mean free path λ, which isn't calculated. Correlations that make electrons heavier are left out.", "These are the figures of the magnetic order that is given, and can change much with that order."], "caution": "The crystal's structure or ground state is in some doubt; see the notes after the results.", "structure": {"cell": {"a": 6.536, "c": 4.002}, "sites": [["Hf", "3f", 0.4237, 0, 0], ["Ru", "1a", 0, 0, 0], ["Al", "3g", 0.761, 0, 0.5], ["Si", "2d", "1/3", "2/3", 0.5]], "relaxed_in": "r²SCAN", "starting_structure": "a calculated one from the Alexandria database"}, "values": {"plasma_frequency_eV": 2.99, "rms_fermi_velocity_1e5_m_per_s": 3.2, "resistivity_times_mean_free_path_1e-16_ohm_m2": 21.3, "lowest_plasma_frequency_eV": 2.94, "highest_plasma_frequency_eV": 3.01, "resistivity_times_mean_free_path_along_best_axis_1e-16_ohm_m2": 17.2, "resistivity_times_mean_free_path_along_worst_axis_1e-16_ohm_m2": 24.1, "spin_polarisation_of_current_percent": -3}, "ground_state": {"method": "r²SCAN", "program": "dft", "energy_above_hull_meV_per_atom": 76, "magnetic_order": "ferromagnetic", "kind_of_order_is_decided_in_this_method": false}, "notes_on_the_results": {"notes": ["The plasma frequency is 3.01 eV in the ab plane and 2.94 along c, with a root mean square of 2.99.", "The resistivity times λ is 24.1 × 10⁻¹⁶ Ω m² in the ab plane and 17.2 along c, with a harmonic mean of 21.3.", "The mean plasma frequency is 2.08 eV for the majority spin and 2.14 eV for the minority spin, which add in squares. In these sums the two spins have 0.26 and 0.29 states per eV and atom, with root-mean-square velocities of 3.23 and 3.17 × 10⁵ m/s. With one relaxation time, the current's spin polarisation is 3%, in favour of the minority spin.", "The remaining notes are on the crystal's structure and ground state.", "The magnetic order is undecided, since the lowest states are too close to rank with confidence. DFT often gives a metal weak moments that the real one lacks, so this one's may not be real.", "The moments vanish in a run with spin–orbit coupling, so the magnetic order that is given may exist only without it."]}, "run_times": {"this_property": ["r²SCAN single point with band energies, 3 runs (9 atoms, 768 k-points, spin-polarised): from 22 s (bands at 56 k-points) to 42 s (bands at 320 k-points) on 16 vCPUs (AMD EPYC), summing to 92 s.", "BoltzTraP2, band interpolation and Boltzmann transport, 2 runs (9 atoms, 8 bands): 9 s (56 irreducible k-points) and 14 s (126 irreducible k-points) on 4 vCPUs (Intel Xeon).", "Together these used 26 vCPU-minutes."]}}